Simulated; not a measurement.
{"fragment": "Zn(C2H5)Cl", "formula": "ZnC2H5Cl", "face": "W(110)", "about": "Part of a network of reactions for the thermal atomic layer deposition of W on itself. The slab was cut from the crystal at rev-vdW-DF2's lattice (a = 3.172 Å), and is 6.7 Å thick, with its lowest 50% of atoms held. In rev-vdW-DF2's tests of this slab with Cl, CO and an adatom, a finer k-mesh than the energies' moved an energy of adsorption by up to 0.04 eV (2.1%), a wider cell (where the site was the same) by 0.010 eV (0.5%), and more held layers by 0.02 eV (0.8%), where the percentages are of those energies' mean size.", "method": "Plane-wave PAW DFT. rev-vdW-DF2 made the structures and vibrations, from starts that learned potentials proposed, and r²SCAN+rVV10, optB88-vdW and RPBE are single points on those structures. optB88-vdW is close kin to rev-vdW-DF2, so their agreement shows little, and RPBE has no dispersion, so it binds large fragments too weakly. A star marks what is adsorbed. Each fragment is alone in its cell on a clean face, where a film that grows is crowded and rough. Energies are electronic, with no zero-point energy unless they say so. The slab is W64, with its lowest 32 atoms held, in a cell of 1.14 nm² by 30 Å, with a dipole correction. Its k-mesh is 3×3 for structures and 3×3 for energies, which are extrapolated from a Gaussian smearing of 0.2 eV. Each energy had a search for lower electronic states. rev-vdW-DF2's also tested for a magnet, and the other methods have spin only where it found one. Free molecules and solids were relaxed in rev-vdW-DF2 too, in cells and meshes of their own, and each method has one cutoff for them and the slab. Atoms count as bonded within 1.22 times the sum of their covalent radii plus 0.1 Å, and hollows of different stacking aren't told apart. Wavenumbers are with the slab held still, so by the reduced mass the stretch of a bond to one of its atoms is too low, by up to about half where that atom is much the lighter.", "search": "The learned potential PET-MAD relaxed 112 starts, which were made by docking it at random sites. It then tried 64 changes to the lowest. Another learned potential relaxed 144 more starts. DFT relaxed 4 of the proposed structures.", "known_errors": ["Against 9 binding energies of H, O and small molecules on Ru, Rh and Ir, derived from measurements, the mean absolute error was 0.33 eV (29% of the mean size) in rev-vdW-DF2, 0.49 (43%) in r²SCAN+rVV10, 0.33 (29%) in optB88-vdW and 0.29 (25%) in RPBE. In rev-vdW-DF2, all of them were too strong. RPBE's error is mostly that of NH₃ and two alkanes, which it binds too weakly or not at all. In rev-vdW-DF2, 7 differences between them of over 0.2 eV (0.61 on average) were 25% off, and 100% had the right sign. So rev-vdW-DF2 missed our pass mark (0.2 eV and 25%, with differences under 50% off and 85% right in sign). Trends between faces are barely tested. No measured case had a halogen, a precursor or a large ligand, or was on Mo or a compound.", "In all 26 whole reactions that were checked against tabulated enthalpies (of metal halides, carbonyls and RuO₄), all four methods put the way from the gaseous precursor to the film too far uphill, by a mean 1.6 to 1.9 eV a molecule (47% to 57% of the mean size). Their spread doesn't show this error, and how it's shared among the steps is unknown.", "A random 75 early fragments were searched again, about three times as hard and from another seed. In rev-vdW-DF2 that found a state over 0.1 eV lower (3% of a mean formation energy) in 6 of them, by at most 0.8 eV. The larger ones among them had had about 50 to 65 starts on PET-MAD, where later ones have 112."], "first_starts_that_became_something_else_on_PET-MAD": {"Zn(C2H5)* + Cl*": 94, "ZnCl* + C2H5*": 8, "Zn* + C2H5* + Cl*": 6}, "outcome": "No minimum was found in which it stays whole. In rev-vdW-DF2 the lowest of its starts relaxed to Zn(C2H5)* + Cl*.", "run_times": ["a search for a fragment's poses with the learned potential PET-MAD (73 atoms): 524 s on 16 vCPUs (Intel Xeon).", "relaxations with a learned potential, and not DFT (73 atoms): 31 s on one shared H100.", "rev-vdW-DF2 relaxation of a slab, 5 runs (64 to 73 atoms): 78 to 2,955 s each on 16 vCPUs (AMD EPYC, Intel Xeon).", "rev-vdW-DF2 single point on a slab, with a search for lower electronic states, 2 runs (64 atoms): 45 to 855 s each on 16 vCPUs (AMD EPYC, Intel Xeon).", "r²SCAN+rVV10 single point on a slab, with a search for lower electronic states (64 atoms): 330 s on 16 vCPUs (Intel Xeon).", "optB88-vdW single point on a slab, with a search for lower electronic states (64 atoms): 65 s on 16 vCPUs (AMD EPYC).", "RPBE single point on a slab, with a search for lower electronic states (64 atoms): 104 s on 16 vCPUs (Intel Xeon)."]}